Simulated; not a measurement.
{"formula": "VNi9Ga2", "space_group": "P4/mmm", "property": "electric field gradients and quadrupole couplings", "method": {"name": "r²SCAN", "program": "our DFT code", "known_error": "In our tests on 74 crystals, none a known magnet or with a U, 83 quadrupole couplings lay typically 10% from the measured ones, but small ones can be far off, and in four salts with nearly degenerate d orbitals Fe's Mössbauer splittings were mostly 1.6 to 3 times too large."}, "notes": ["The gradients are for atoms at rest. Vzz is the tensor's principal value of largest size. A coupling is the size of eQVzz/h, for the isotope's tabulated quadrupole moment Q (Stone, IAEA, INDC(NDS)-0833, 2021). A site's number counts its element's sites in the structure's order.", "The gradient at Ni1, Ni2, Ni3 and Ni4 is less sure than the known error says. In our repeats of gradients over 0.3 × 10²¹ V/m² that passed our other checks, our DFT code's and VASP's sizes differed by over a quarter at 17 of 48 sites of Ni and 12 of 44 of Ir, against 4% of all others.", "The gradients are those of the magnetic state, whose order, uneven filling of the orbitals or slight distortion can give a site a gradient or an asymmetry that the structure's symmetry forbids. Where it makes a site's atoms differ, the largest is given. An NQR line leaves out the hyperfine field of that order, which would split it."], "caution": "Some of these results are doubtful; see the notes after them.", "values": {"sites": {"V": {"Vzz_1e21_V_per_m2": 1.08, "asymmetry": 0.0, "isotope": "51V", "quadrupole_coupling_size_MHz": 1.36, "highest_NQR_line_MHz": 0.292}, "Ni1": {"Vzz_1e21_V_per_m2": -3.99, "asymmetry": 0.0, "isotope": "61Ni", "quadrupole_coupling_size_MHz": 15.6, "highest_NQR_line_MHz": 7.82}, "Ni2": {"Vzz_1e21_V_per_m2": -2.67, "asymmetry": 0.23, "isotope": "61Ni", "quadrupole_coupling_size_MHz": 10.5, "highest_NQR_line_MHz": 5.27}, "Ni3": {"Vzz_1e21_V_per_m2": -2.45, "asymmetry": 0.0, "isotope": "61Ni", "quadrupole_coupling_size_MHz": 9.61, "highest_NQR_line_MHz": 4.81}, "Ni4": {"Vzz_1e21_V_per_m2": -3.5, "asymmetry": 0.14, "isotope": "61Ni", "quadrupole_coupling_size_MHz": 13.7, "highest_NQR_line_MHz": 6.88}, "Ga": {"Vzz_1e21_V_per_m2": 0.3, "asymmetry": 0.0, "Vzz_axis": "along c", "isotope": "69Ga", "quadrupole_coupling_size_MHz": 1.24, "highest_NQR_line_MHz": 0.62}}}, "structure": {"cell": {"a": 3.535, "c": 10.528}, "sites": [["V", "1a", 0, 0, 0], ["Ni", "1c", 0.5, 0.5, 0], ["Ni", "2e", 0, 0.5, 0.5], ["Ni", "2h", 0.5, 0.5, 0.3321], ["Ni", "4i", 0, 0.5, 0.1623], ["Ga", "2g", 0, 0, 0.3342]], "relaxed_in": "r²SCAN", "starting_structure": "a calculated one, made by putting other elements into a structure from the Materials Project or the Crystallography Open Database and relaxing it with the learned potential PET-OMat"}, "ground_state": {"method": "r²SCAN", "program": "our DFT code", "energy_above_hull_meV_per_atom": 0, "magnetic_order": "ferrimagnetic", "kind_of_order_is_decided_in_this_method": false}, "notes_on_the_results": {"notes": ["By Löwdin's projections, Ga's p orbital along the axis of Vzz holds 0.90 electrons, and the two across it 0.88 each on average. These counts move charge from anions to cations, so they compare only between sites with like neighbours, and to about 0.03 electron. In our tests an imbalance of under 0.2 electron followed the gradient poorly.", "At V, Ni1, Ni2, Ni3 and Ni4, a coarser mesh of k-points may change the gradient by up to a quarter, or by 0.04 × 10²¹ V/m² where it is small.", "The remaining notes are on the crystal's structure and ground state.", "The magnetic order is undecided, since the lowest states are too close to rank with confidence. DFT often gives a metal weak moments that the real one lacks, so this one's may not be real."]}, "run_times": {"this_property": ["Our DFT code, r²SCAN single point with electric field gradients, 2 runs (12 atoms, spin-polarised): 43 s (726 k-points) and 60 s (1,352 k-points) on 16 vCPUs (AMD EPYC).", "Our DFT code, r²SCAN single point (12 atoms, 784 k-points, spin-polarised): 56 s on 16 vCPUs (AMD EPYC).", "Together these used 42 vCPU-minutes."]}}